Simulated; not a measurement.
{"subject": "Zn₂SnO₄ with H on 6.25% of the O sites (3.1×10²¹ cm⁻³)", "series": ["Dopants on 6.25% of the O sites of Zn₂SnO₄ (3.1×10²¹ cm⁻³)", "H on O in Zn₂SnO₄"], "host": {"name": "Zn₂SnO₄", "space_group": "P4_122", "conventional_vectors_ang": {"a": [6.133, 0.0, 0.0], "b": [0.0, 6.133, 0.0], "c": [0.0, 0.0, 8.615]}, "about": "Its lattice was relaxed beforehand in our DFT code, with r²SCAN. It's an inverse spinel with its octahedral Zn and Sn ordered.", "conduction_edge_at": "Γ", "valence_edge_at": "0.56 of the way from Γ to Z"}, "cell": {"about": "One neutral dopant in a periodic cell with the undoped lattice, so the dopants form an ordered array, all of them substitutional, with no pairs, clusters or compensating defects. It doesn't show whether so much can be dissolved, or how much of it would be active in a real sample. In particular, one neutral dopant can't form a negative DX centre by taking another's electron.", "formula": "Zn8Sn4O15H", "nearest_dopants_apart_ang": 6.1, "vectors_ang": [[6.133, 0.0, 0.0], [0.0, 6.133, 0.0], [0.0, 0.0, 8.615]]}, "structure": {"method": "r²SCAN in VASP 6.6.1 (our patched build), on a k-mesh of 4×4×4, shifted off Γ, with our own optimiser. PBEsol first relaxed 12 starts with no symmetry in a cell of 56 atoms: the dopant on each of the 2 distinct sites, and on the best one or two, with its neighbours moved out or in, with a bond broken in either of two ways, and shaken. r²SCAN then relaxed the lowest few there, each with the symmetry that it nearly had, and the best once more with no symmetry and a bond stretched. The lowest, and up to three others that might be lower at this concentration, were then relaxed in this cell. A form with less symmetry is taken only if it's lower by about 0.03 eV. In r²SCAN, a dopant whose valence differs from the replaced atom's began with a moment, and unless one is given lost it, or was lower without it. A hybrid's own relaxation, which wasn't run, might trap a carrier that this leaves free.", "site": "O 8d, beside 3 Zn and 1 Sn", "point_group": "1", "keeps_the_site's_symmetry": true, "dopant's_move_ang": 0.39, "bonds_ang": ["Zn 1.740", "Sn 2.003", "Zn 2.516", "Zn 2.597"], "the_replaced_atom's_bonds_ang": ["Zn 1.973", "Sn 2.035", "Zn 2.049", "Zn 2.109"], "atoms_near_the_dopant_ang": ["H 0.000 0.000 0.000", "Zn -1.466 -0.167 -0.922", "Sn 1.528 1.280 0.195", "Zn 1.699 -1.836 0.270", "Zn 0.241 -0.369 2.559", "O -1.432 1.491 -2.024", "O 0.238 2.882 0.164", "O 1.708 1.483 -1.876", "O -1.355 1.189 2.433", "O -1.428 -1.794 -1.988", "O 1.718 -1.765 -1.815"], "other_forms": [{"energy_over_it_eV": 0.39, "site": "O 8d, beside 2 Zn and 2 Sn", "point_group": "1", "keeps_the_site's_symmetry": true, "dopant's_move_ang": 0.39, "bonds_ang": ["Zn 1.743", "Sn 2.108", "Sn 2.472", "Zn 2.640"]}]}, "lattice_strain": {"method": "r²SCAN in VASP 6.6.1 (our patched build): the doped cell's stress, less the undoped cell's and corrected for the plane waves' cutoff and the forces left on its atoms, over the host's stiffness. This is the strain that would free the cell, to first order, averaged over the dopant's orientations. It includes the free carriers' own effect. The bands below are at the undoped lattice, and the gap's further change is the undoped host's under this strain, in r²SCAN.", "known_error": "Against measured lattices, for 17 dopants in Si, Ge, diamond, GaAs, GaSb and two oxides, the median error in the strain over the dopants' density was 0.25 Å³, or 9%, with every sign right, which passed our check. In those oxides, Nb's in SrTiO₃ was 1% too large, and Sn's in In₂O₃ 37% too small. It has no layered host.", "mean_linear_strain_percent": 0.436, "by_axis_percent": {"across c": 0.108, "along c": 1.092}, "linear_strain_over_the_dopants'_density_ang3": 1.41, "gap's_further_change_eV": -0.075}, "bands": {"method": "Each method is a self-consistent run in VASP 6.6.1 (our patched build) on the structure above, with a Gaussian smearing of 0.08 eV and no spin–orbit coupling. Our own script unfolds its orbitals by projecting them on the host's Bloch states. A doped cell's band edge is where most of the weight of the host's edge state has gone, so the dopant's own states may lie in the gap beyond it. Where the dopant splits degenerate states, an edge or valley is the mean of those that fold onto one k-point of the cell. Changes are from the same cell with no dopant, and an edge's own shift is against the mean potential at the cores of the host's atoms beyond the dopant's neighbours. A share on an atom is that of the weight within all the atoms' spheres. Carriers count as free where over half of their orbital (or 35%, if that gives a whole number of them) lies on the host's few states nearest the edge, or nearly all on its nearest dozen, and the edge itself holds some. Two filled orbitals that share one such state evenly count as one. The plane waves reach 430 eV, with the PAW files H_GW, O_GW, Sn_d and Zn_GW.", "known_error": "Which of a dopant's carriers are bound, and its own levels, weren't checked against measurements, and one dopant in a cell can't be a mixture of charge states. Mo on 6.25% of In₂O₃'s In sites has no free electrons here in HSE06, though measured Mo-doped films have 2 to 5×10²⁰ cm⁻³. In our tests on F in ZnO and Al in Si, a cutoff of 620 eV with finer grids moved the meta-GGAs' change of gap, Fermi level and mass by at most 1%. For Al in 54 atoms of Si, a finer k-mesh moved HSE06's by 3%, 1% and under 1%. The array's shape matters. For 147 dopants in two shapes of cell, scaled to one concentration, r²SCAN's change of gap differed by a median of 0.012 eV (28% of it), and for one in ten by over 0.04 eV, or more than its own size.", "HSE06, a screened hybrid": {"k_mesh": "3×3×3, through Γ", "spin": "It was run without spin.", "outcome": "The dopant mixes so strongly with the host's conduction band that its electrons are neither clearly free nor clearly bound, so they are given no number, Fermi level or mass.", "undoped_gap_eV": 3.228, "gap_change_eV": 0.316, "conduction_edge": {"shift_eV": 0.283, "weight_kept_percent": 85, "on_the_dopant_percent": 4.7}, "valence_edge": {"shift_eV": -0.033, "weight_kept_percent": 80, "on_the_dopant_percent": 0.1, "split_between": [{"shift_eV": -0.103, "weight_percent": 24}, {"shift_eV": 0.029, "weight_percent": 49}]}}, "r²SCAN, a meta-GGA": {"k_mesh": "6×6×6, shifted off Γ", "spin": "It was run without spin.", "outcome": "The dopant mixes so strongly with the host's conduction band that its electrons are neither clearly free nor clearly bound, so they are given no number, Fermi level or mass.", "undoped_gap_eV": 2.006, "conduction_edge": {"note": "It isn't well defined, since the dopant spreads its weight over levels that lie well apart."}, "valence_edge": {"shift_eV": -0.042, "weight_kept_percent": 80, "on_the_dopant_percent": 0.0, "split_between": [{"shift_eV": -0.125, "weight_percent": 24}, {"shift_eV": 0.029, "weight_percent": 50}]}}, "TASK, a meta-GGA made for band gaps": {"k_mesh": "6×6×6, shifted off Γ", "spin": "It was run without spin.", "outcome": "The dopant mixes so strongly with the host's conduction band that its electrons are neither clearly free nor clearly bound, so they are given no number, Fermi level or mass.", "undoped_gap_eV": 2.893, "gap_change_eV": 0.399, "conduction_edge": {"shift_eV": 0.348, "weight_kept_percent": 86, "on_the_dopant_percent": 4.3}, "valence_edge": {"shift_eV": -0.051, "weight_kept_percent": 81, "on_the_dopant_percent": 0.0, "split_between": [{"shift_eV": -0.138, "weight_percent": 23}, {"shift_eV": 0.015, "weight_percent": 51}]}}, "LAK, a meta-GGA made for gaps and bonding": {"k_mesh": "6×6×6, shifted off Γ", "spin": "It was run without spin.", "outcome": "The dopant mixes so strongly with the host's conduction band that its electrons are neither clearly free nor clearly bound, so they are given no number, Fermi level or mass.", "undoped_gap_eV": 2.266, "gap_change_eV": 0.467, "conduction_edge": {"shift_eV": 0.429, "weight_kept_percent": 86, "on_the_dopant_percent": 4.6}, "valence_edge": {"shift_eV": -0.038, "weight_kept_percent": 80, "on_the_dopant_percent": 0.0, "split_between": [{"shift_eV": -0.122, "weight_percent": 23}, {"shift_eV": 0.031, "weight_percent": 50}]}}, "agreement": "At the undoped lattice the gap widens in HSE06, TASK and LAK."}, "run_times": ["PBEsol relaxation of a doped cell in VASP, 12 runs (56 atoms): 254 to 620 s each on 8 vCPUs (AMD EPYC, Intel Xeon).", "r²SCAN relaxation of a doped cell in VASP, 3 runs (56 atoms): 1,867 to 2,699 s each on 32 vCPUs (AMD EPYC, Intel Xeon).", "r²SCAN relaxation of a doped cell in VASP, 2 runs (28 atoms): 905 to 1,452 s each on 16 vCPUs (AMD EPYC, Intel Xeon).", "r²SCAN bands of the doped cell in VASP (28 atoms): 806 s on 32 vCPUs (AMD EPYC).", "r²SCAN stress of the doped cell in VASP (28 atoms): 871 s on 32 vCPUs (AMD EPYC).", "r²SCAN stress of the undoped cell in VASP (28 atoms): 260 s on 16 vCPUs (Intel Xeon).", "r²SCAN bands of the undoped cell in VASP (28 atoms): 541 s on 16 vCPUs (Intel Xeon).", "TASK bands of the doped cell in VASP (28 atoms): 933 s on 32 vCPUs (AMD EPYC).", "TASK bands of the undoped cell in VASP (28 atoms): 277 s on 32 vCPUs (AMD EPYC).", "LAK bands of the doped cell in VASP (28 atoms): 923 s on 32 vCPUs (Intel Xeon).", "LAK bands of the undoped cell in VASP (28 atoms): 437 s on 16 vCPUs (AMD EPYC).", "HSE06 bands of the doped cell in VASP (28 atoms): 3,301 s on 32 vCPUs (AMD EPYC).", "HSE06 bands of the undoped cell in VASP (28 atoms): 2,607 s on 32 vCPUs (AMD EPYC).", "HSE06 bands of the undoped cell with carriers in a uniform background in VASP (28 atoms): 3,022 s on 32 vCPUs (AMD EPYC)."]}